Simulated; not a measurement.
{"formula": "Cs2FeSe2", "space_group": "Ibam", "property": "magnetic ordering temperature, exchange couplings and magnons", "method": {"name": "r²SCAN+rVV10 fit to collinear orders' energies, with a classical Monte Carlo", "program": "The DFT code and UppASD 6.0.2", "known_error": "On insulators in our tests, it came within a quarter of the measured ordering temperature for 8 of 17, and was mostly too high."}, "notes": ["These values belong to the calculated collinear order, which may well not be the real one, and another order would have others.", "The couplings are from the energies of collinear orders, with the relaxed crystal held. 12 runs were made, in cells of up to 20 atoms. The k-meshes have 15 to 32 points.", "The Curie–Weiss temperature is much rougher than an ordering temperature, and can have the wrong sign where couplings compete.", "A coupling's neighbours are the number of such pairs that an atom of its first site has, on average.", "With the same couplings, quantum spins S would have mean-field and Curie–Weiss temperatures (S + 1)/S times as large as these classical ones.", "For Cr, Mn, Fe and Ni, r²SCAN's couplings are about 1.2 to 2.2 times too strong (judging by Alaei et al., arXiv:2504.15764). Classical spins order too low, which partly hides that in the temperature.", "The remaining notes are on the crystal's structure and ground state.", "Without a U, the gap in r²SCAN+rVV10 of a compound with moments on an open d shell can be several times too narrow.", "r²SCAN+rVV10 can choose the wrong magnetic order, or give one to a crystal that really has none.", "r²SCAN puts the magnetic metals Cr, Fe and Co too low in energy beside many of their compounds, so this crystal's energy above the hull may be too high."], "caution": "Some of these results are doubtful; see the notes after them.", "structure": {"cell": {"a": 7.502, "b": 14.298, "c": 6.425}, "sites": [["Cs", "8j", 0.1631, 0.3507, 0], ["Fe", "4a", 0, 0, 0.25], ["Se", "8j", 0.1752, 0.0947, 0]], "relaxed_in": "r²SCAN+rVV10", "starting_structure": "a calculated one from the Alexandria database"}, "values": {"curie_temperature_K": null, "mean_field_temperature_K": 966, "curie_weiss_temperature_K": 966, "model_keeps_the_order": true, "magnon_bandwidth_meV": 189, "mean_spins_with_what_they_induce_μB": {"Fe": 4.0}, "chief_couplings": [{"pair": "Fe–Fe", "distance_Å": 3.21, "neighbours": 2, "J_meV": 89.9}, {"pair": "Fe–Fe", "distance_Å": 6.43, "neighbours": 2, "J_meV": 34.8}, {"pair": "Fe–Fe", "distance_Å": 7.5, "neighbours": 2, "J_meV": 0.13}]}, "ground_state": {"method": "r²SCAN+rVV10", "program": "dft", "energy_above_hull_meV_per_atom": 25, "magnetic_order": "ferromagnetic", "kind_of_order_is_decided_in_this_method": false}, "notes_on_the_results": {"notes": ["They are fitted to E = −Σ J e·e over pairs of unit vectors, so a positive J favours parallel spins. There are 4 couplings, out to 8.1 Å, which take in those of longer bonds. Of the couplings, 1 is too small to tell from none, and taken as none. The fit misses the energies by 0.11 meV per spin, where those energies span 180 meV per spin.", "All of one atom's couplings add up to: Fe +250 meV.", "In the model this order is stable against every small turn, so no spiral, canting or other order lies lower.", "In a classical Monte Carlo (UppASD) it orders at 59 K, against 966 K in mean field. Its couplings of over a twentieth of the strongest join the spins only into chains. The Monte Carlo's figure then rests on what little holds the order together, and on the shape of the sample that was simulated, so it isn't given as a value. Whether and where the real crystal orders would also depend on quantum fluctuations and on the anisotropy, which is left out.", "The magnons are from linear spin-wave theory without anisotropy, and some spins twist almost freely, at least in one direction, so no stiffness is given for the long waves.", "The remaining notes are on the crystal's structure and ground state.", "The magnetic order is undecided, since the lowest states are too close to rank with confidence.", "The gap depends on the order: in r²SCAN+rVV10 and on the same k-points, another state, with opposed spins and no net moment, has a gap that is 0.07 eV wider."]}, "run_times": {"this_property": ["r²SCAN+rVV10 single point, 2 runs (10 atoms, 32 k-points, spin-polarised): 28 to 47 s each on 4 vCPUs (Intel Xeon).", "r²SCAN+rVV10 single point, 10 runs (20 atoms, spin-polarised): from 9 s (18 k-points) to 23 s (25 k-points) on 16 vCPUs (Intel Xeon), summing to 2.6 min.", "UppASD, classical Heisenberg Monte Carlo temperature scan with the model's ground state and spin waves (2 spins and 6 couplings per cell, supercells of some thousands of spins): 28 s on 16 vCPUs (AMD EPYC).", "Together these used 54 vCPU-minutes."]}}